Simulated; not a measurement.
{"formula": "La2MgRuO6", "space_group": "R-3", "property": "magnetic ground state among collinear orders", "method": {"name": "r²SCAN", "program": "dft", "known_error": "On insulators without a U in our tests, it told rightly whether a magnet has a net moment or is an antiferromagnet in 124 of 135, missed measured ordered moments by 0.4 μB on average, and gave an order to 9 of 22 that really have none. Its competing phases and elements may have used one too. Put on one zero, their energies agreed within 0.13 meV per atom in nine of ten, but about one magnetic run in fifty ended in another state."}, "notes": ["The moments are spins alone, and a site's is that within a sphere whose radius is about 0.4 of its atom's shortest bond. That holds only a third to three quarters of a 4d or 5d ion's spin."], "caution": "Some of these results are doubtful; see the notes after them.", "values": {"magnetic_order": "ferromagnetic", "kind_of_order_is_decided_in_this_method": true, "net_moment_μB_per_formula_unit": 2.0, "magnetisation_T": 0.19, "site_moments_μB": {"Ru": 1.15, "O": 0.07}, "list_of_orders": [{"order": "parallel spins", "energy_meV_per_magnetic_atom": 0}, {"order": "spins opposed in 1/6 of the Ru–Ru pairs at 5.49 Å", "energy_meV_per_magnetic_atom": 2.9}, {"order": "spins opposed in 1/3 of the Ru–Ru pairs at 5.49 Å", "energy_meV_per_magnetic_atom": 5.8}, {"order": "spins opposed in all of the Ru–Ru pairs at 5.49 Å", "energy_meV_per_magnetic_atom": 7.8}]}, "structure": {"cell": {"a": 5.667, "c": 13.215}, "sites": [["La", "6c", 0, 0, 0.2521], ["Mg", "3a", 0, 0, 0], ["Ru", "3b", 0, 0, 0.5], ["O", "18f", 0.0034, 0.4265, 0.2484]], "relaxed_in": "r²SCAN", "starting_structure": "a calculated one, made by putting other elements into a structure from the Materials Project or the Crystallography Open Database and relaxing it with the learned potential PET-OMat"}, "ground_state": {"method": "r²SCAN", "program": "dft", "energy_above_hull_meV_per_atom": 7}, "notes_on_the_results": {"notes": ["By their coarse meshes of k-points, the list's energies can be several meV off.", "The crystal lies 7 meV per atom above another structure of this formula, one from our own calculations in space group P2_1/c.", "This is the lowest state found from six collinear starts. The list's distances and energies, per Ru, are from rougher runs with fewer k-points, on the structure relaxed from parallel spins. With the two compared states relaxed and with the full k-points, the best other state of short period lies 5.5 meV per Ru higher. An order that turns over less often, as with two layers up and two down, lies closer to parallel spins, at +2.9 meV per Ru with the full k-points, but isn't counted as the best other state. The list leaves out further states, from +8.7 up.", "Without a U, the gap in r²SCAN of a compound with moments on an open d shell can be several times too narrow.", "The ground state leaves out spin–orbit coupling, which is strong on Ru, and can change or remove the moments, and with them the order and any gap."]}}